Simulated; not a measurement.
{"formula": "LiSrIrF6", "space_group": "P312", "property": "refractive index and optical absorption", "method": {"name": "r²SCAN with spin–orbit coupling, by independent particles, with the shift that would give HSE06's gap without the coupling, and without excitons, local fields or phonons", "program": "dft", "known_error": "In our tests it missed 15 measured gaps of compounds of Tl, Pb or Bi by 0.4 eV on average, mostly too low, and eight refractive indices were 4% too high."}, "notes": ["Each transition is smeared by 0.1 eV, which limits how well an onset is placed.", "If this gap lies between the filled and the empty d levels of Ir, excitations within that shell can absorb light far below it.", "The onsets share the error of HSE06's gap. We have no test on such crystals, and in our tests on nine compounds of Pd, Pt or Ir without moments, none an oxide, fluoride or chloride, HSE06 missed the measured gap by 0.3 eV on average, either way.", "The remaining notes are on the crystal's structure and ground state.", "In our tests on compounds of Rh, Ir, Pd, Pt or Au with oxygen or a halogen, the gap in r²SCAN was typically 30 to 50% narrower than HSE06's, which may itself be too wide.", "With spin–orbit coupling a gap in r²SCAN is usually too narrow, so it needn't be nearer the real one than the gap without."], "caution": "Some of these results are doubtful; see the notes after them.", "values": {"refractive_index_at_long_wavelengths": 1.53, "electronic_permittivity": 2.34, "refractive_index_at_589_nm": 1.54, "birefringence_at_long_wavelengths": 0.004, "birefringence_at_589_nm": 0.004, "abbe_number": 75, "onset_of_direct_absorption_at_1_per_μm_eV": 5.27, "onset_above_band_gap_eV": 0.85, "onset_of_direct_absorption_at_10_per_μm_eV": 8.92, "direct_absorption_at_589_nm_per_μm": 0, "efficiency_of_an_ideal_solar_cell_0.5_μm_thick_by_direct_absorption_percent": 0.0}, "structure": {"cell": {"a": 5.265, "c": 5.269}, "sites": [["Li", "1a", 0, 0, 0], ["Sr", "1d", "1/3", "2/3", 0.5], ["Ir", "1e", "2/3", "1/3", 0], ["F", "6l", 0.3367, 0.0251, 0.79]], "relaxed_in": "r²SCAN", "starting_structure": "a calculated one from the Alexandria database"}, "ground_state": {"method": "r²SCAN", "program": "dft", "energy_above_hull_meV_per_atom": 41, "magnetic_order": "none"}, "notes_on_the_results": {"notes": ["Every transition is moved up by 1.67 eV, which without the coupling would make the least direct gap 4.79 eV, as in HSE06. The coupling narrows r²SCAN's least direct gap by 0.36 eV, to 2.75 eV, which the shift makes 4.42 eV. It narrows r²SCAN's band gap by 0.36 eV, and the same change turns the 4.77 eV in HSE06 into 4.42 eV.", "Direct absorption that is under 1 per μm, but can still matter in a thick piece, begins at the least direct gap of 4.42 eV.", "Some polarisation reaches 1 per μm at 4.60 eV, but from 4.68 to 5.23 eV none does, and only at 5.31 eV do they all. By axis, it is first reached at 5.31 eV across c and 4.60 eV along c. In between, the strongest absorption falls back to 0.00 per μm, at 4.98 eV.", "Up to 11 eV, the mean ε₂, smoothed by 0.1 eV, has peaks of 3.2 at 9.6 eV and 4.7 at 10.3 eV.", "Without the coupling, by the same functional and shift, absorption would reach 1 per μm at 4.85 eV, which is 0.08 eV above its band gap of 4.77 eV; the index at 589 nm would be 1.54; the Abbe number would be 73.7; a film's efficiency would be 0.0%.", "A weaker band lies below the main absorption, and the onset at 1 per μm may be either's."]}, "run_times": {"this_property": ["r²SCAN single point (9 atoms, 81 k-points): 7 s on 4 vCPUs (Intel Xeon).", "HSE06 single point with band energies (9 atoms, 4×4×4 k-mesh, bands at 3 k-points): 22 s on 16 vCPUs (Intel Xeon).", "r²SCAN+SOC single point with band energies (9 atoms, 81 k-points, with a search for the band edges over many further k-points): 9 s on 16 vCPUs (Intel Xeon).", "r²SCAN+SOC single point with independent-particle optics (9 atoms, 5×5×5 k-mesh, 25×25×25 k-mesh for the optics, 148 bands): 9.8 min on 16 vCPUs (Intel Xeon).", "r²SCAN single point with independent-particle optics (9 atoms, 5×5×5 k-mesh, 25×25×25 k-mesh for the optics, 74 bands): 85 s on 16 vCPUs (Intel Xeon).", "r²SCAN single point with independent-particle optics (9 atoms, 150 k-points, 75-point k-mesh for the optics, 74 bands, k·p interpolation between the k-points): 45 s on 4 vCPUs (Intel Xeon).", "Together these used 3.2 vCPU-hours."]}}